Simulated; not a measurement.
{"formula": "Ba2NH", "space_group": "R-3m", "property": "point defect", "of": {"defect": "Fe on Ba's site"}, "method": {"name": "HSE06 supercell at one k-point, with the atoms held where r²SCAN left them after a search in PBEsol, and corrected for its size", "program": "VASP 6.6.1, with our DFT code for the band gap and the permittivities, and pydefect 0.10.1 for the correction", "known_error": "Twelve levels of V to Ni in five semiconductors, none an oxide or halide, lay 0.2 eV too near the valence band on average and up to 0.75."}, "notes": ["Charges from +4 to −2 were calculated, in a supercell of 48 atoms whose images lie 10.8 Å apart. There, at one mean-value k-point, away from Γ, VASP relaxed 44 defect structures with PBEsol, and then, with r²SCAN, the best at each charge that the defect held. A relaxation stops, often at its first step in the second functional, once it is predicted to gain under 4 meV more in the first or 8 meV in the second, and that gain is counted. One that runs out of steps may have up to 50 meV left. The size correction (after Kumagai and Oba) uses a static permittivity of 15 to 105 by axis.", "Where Fe has a partly filled d or f shell, its levels are less sure, since its structures and spins come from semilocal functionals, and a hybrid too can misplace such a shell.", "An electron that might trap itself beside it wasn't sought. Only the nearest neighbours are listed, so longer bonds may be left out.", "The remaining notes are on the crystal's structure and ground state.", "A real form can lie above another if it is made at high pressure or temperature. DFT can also misrank two forms, as r²SCAN puts rutile above anatase, and hcp Co above bcc.", "The gap in r²SCAN is typically 20 to 30% too narrow, by our tests."], "caution": "Some of these results are doubtful; see the notes after them.", "structure": {"cell": {"a": 4.008, "c": 20.714}, "sites": [["Ba", "6c", 0, 0, 0.2609], ["N", "3a", 0, 0, 0], ["H", "3b", 0, 0, 0.5]], "relaxed_in": "r²SCAN", "starting_structure": "a measured one from the Crystallography Open Database"}, "values": {"host_band_gap_eV": 1.98, "stable_charges": null, "transition_levels": [{"charges": "+3/+1", "above_valence_band_eV": null, "below_conduction_band_eV": null}, {"charges": "+1/0", "above_valence_band_eV": null, "below_conduction_band_eV": null}]}, "ground_state": {"method": "r²SCAN", "program": "our DFT code", "energy_above_hull_meV_per_atom": 13, "magnetic_order": "none"}, "notes_on_the_results": {"notes": ["VASP then ran HSE06 on six of the defect's structures and on the perfect cell, with the atoms held. Those are the states that were stable in r²SCAN or might become so, with any other spin that lay lowest in PBEsol but that neither of the two could hold, and the hybrid hasn't tested any other charge. The valence-band top is the perfect cell's highest level, moved by r²SCAN's step from its k-point to the true top, and the gap of 2.0 eV is HSE06's by our DFT code.", "As the Fermi level rises through the gap, the defect's charge seems to go from +3 to +1, then 0. (+3/+1) isn't settled: at a charge of +2, a further electron may well be held like the one before it, but this method can't show by how much. Whatever that state's energy, the charges +3 and +1 cross 1.30 eV above the valence-band top and 0.68 eV below the conduction-band bottom. The charge of +1 may not be stable at all, since the state at a charge of +2 may lie lower. (+1/0) isn't settled: at a charge of 0, a further electron may well be held like the one before it, but this method can't show by how much. It isn't known whether the defect can turn negative.", "Counting from the valence-band top, the study from r²SCAN's energies, in the same gap, has (+4/+3) at 0.45 eV; (+3/+1) at 1.17 eV; (+1/0) not settled.", "At a charge of +1, with three unpaired electrons and 95% of the atoms' spin on one Fe, it has 3 N at 1.84 Å, where Ba had 3 N at 2.76 Å and 3 H at 3.03 Å (of which 3 H are now 4.21 Å away), and lies 1.2 Å off the site. At a charge of +3, with three unpaired electrons and 86% of the atoms' spin on one Fe, it has 1 H at 1.69 Å and 2 N at 1.79 to 1.82 Å, where Ba had 3 N at 2.76 Å and 3 H at 3.03 Å (of which 1 N is now 3.05 Å away and 2 H are now 3.29 to 4.26 Å away), and lies 0.9 Å off the site, and 2 H atoms have moved 3.5 to 4.5 Å off their sites, and two N have formed a bond of 1.29 Å.", "In HSE06 some of the charge is in a band at a charge of 0 and −2, so those are left out.", "At a charge of +3, HSE06 leaves a force of 0.8 eV/Å, net of any in the perfect cell, on an atom, so that state might gain up to some tenths of an eV by relaxing.", "These further numbers aren't settled. States at a charge of 0 and −2 aren't counted, since some of the charge is in a band. If they are counted, then by HSE06's own states, at +4, +3, +2, +1, 0 and −2, (+1/−2) lies 0.19 eV below the conduction-band bottom, (+1/0) lies 0.24 eV inside the conduction band and (+3/+2) lies 0.30 eV inside the conduction band. The energy of so spread an electron depends on the cell. At its one k-point, the perfect crystal's lowest empty level lies 0.09 eV above the conduction-band bottom, and the electron gains up to 0.11 eV by exchange with itself.", "The remaining notes are on the crystal's structure and ground state.", "The crystal lies 13 meV per atom above another structure of this formula, one from OQMD in space group P-3m1."]}, "run_times": {"this_property": ["Our DFT code, r²SCAN single point, 2 runs (4 atoms): 6 s (108 k-points) and 7 s (400 k-points) on 4 vCPUs (AMD EPYC).", "Our DFT code, HSE06 single point with band energies (4 atoms, 196 k-points, bands at 5 k-points): 43 s on 16 vCPUs (AMD EPYC).", "Our DFT code, r²SCAN single point with band energies (4 atoms, 196 k-points, bands at 4 k-points): 6 s on 4 vCPUs (AMD EPYC).", "Our DFT code, r²SCAN DFPT Γ-point phonons, permittivity and Born charges with their ground state (4 atoms, 196 k-points, further k-points of its own for the field's response): 27 s on 4 vCPUs (AMD EPYC).", "Our DFT code, r²SCAN DFPT Γ-point phonons with their ground state (4 atoms, 784 k-points): 12 s on 16 vCPUs (AMD EPYC).", "pydefect, finite-size charge corrections, 55 runs: 2 to 4 s each on 4 vCPUs (AMD EPYC), summing to 2.0 min.", "Its runs, timed or not, include those on the perfect crystal, and the semilocal search for the defect's structures."]}}